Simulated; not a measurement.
{"material": "amorphous Hf₀.₅Mg₀.₅O₁.₂₉N₀.₁₄ on GaN", "family": "amorphous insulators on GaN and silicon carbide", "design": {"channel": "GaN", "host": "Mg", "guest": "Hf", "share": 0.5, "nitrogen": 0.1}, "what": "one periodic stack of partly crystallised Hf₀.₅Mg₀.₅O₁.₂₉N₀.₁₄ and GaN(0001), with two interfaces", "formula": "Ga120Hf24Mg24H18N128O69", "method": "Quenched from the melt with the learned potential PET-MAD, and partly relaxed in r²SCAN with the channel's inner planes held. The barriers use this stack's line-up, HSE06 edges for the channel, and dielectric-dependent PBE0 edges for the vibrating glass. The channel is two mirrored halves, whose backs are capped with hydrogen and face each other across a gap.", "check_against_measurements": {"summary": "Barriers for holes were compared with 18 photoemission values from three groups, mostly of simple oxides on GaN. A change of insulator within one group's values was 0.63 eV off, against 1.03 eV for predicting no change, but among the metal oxides alone it was hardly better than predicting no change. Barriers for electrons failed the same check (1.6 eV off, no better than no change), and oxynitrides, the interface's own dipole and the other properties are unchecked.", "properties": {"barrier for holes": {"bar": "missed, with an error in a change of 0.63 eV, where 0.5 was allowed and predicting no change gives 1.03", "least_change_taken_as_resolved": "0.65 eV"}}, "failed": {"barrier for electrons": "an error in a change of 1.63 eV, against a bar of 0.50 and 1.60 for predicting no change"}}, "known_limit": "Against 12 measured cases on GaN and SiC, ten of this method's conduction edges were within about 0.8 eV, as often high as low. MgO's was about 3 eV too low, and that of an oxide of Al and Ti 1.5 eV too high. So a change in the barrier for electrons between insulators was no better than predicting none.", "caveats": ["By our own rule, a cell is partly crystallised if its cations' strongest Bragg peak is over half a perfect crystal's. Glassy ones have 0.15 to 0.4 of it, and some lie between.", "The hybrid's gaps of these glasses can miss those of real films by about 2 eV either way. Silica's is 9.9 eV against a measured 8.9 (Afanas'ev and Stesmans, 2000), and MgO's barriers on GaN are 2.3 eV for holes and 0.1 for electrons, against a measured 1.2 and 2.8 (Supardan and colleagues, 2019)."], "why_null": "On GaN, this method put the conduction edge about 3 eV too low for MgO, and 1.5 eV too high for an oxide of Al and Ti, so it gives no barrier for electrons for insulators like those.", "against_photoemission": "This very pair wasn't compared. In the check's HfO₂ on GaN, the barrier for holes is 0.31 eV above the median of 2 series of measurements (whose values span 1.3 eV). In the check's MgO on GaN, the insulator's conduction edge over the channel's valence edge is 2.91 eV below one group's measured value, and the barrier for holes is 1.12 eV above one group's measured value. Nitrogen moves the valence edge, and this design may miss by another amount.", "quench_ps": 14.1, "partly_crystallised": true, "strongest_bragg_peak_of_the_cations": 0.536, "barriers_ev": {"electrons": null, "holes": 0.546}, "r2scan_gap_at_one_k_point_ev": 1.545, "largest_force_left_ev_angstrom": 0.065, "structure_from_learned_potential": {"lattice_angstrom": [[9.567, 5.524, 0.0], [-9.567, 5.524, 0.0], [0.0, 0.0, 44.436]], "sites_fractional": [["Ga", 0.0026, 0.4965, 0.6331], ["Ga", 0.1684, 0.8309, 0.6311], ["Ga", 0.0029, 0.9949, 0.629], ["Ga", 0.169, 0.3284, 0.6339], ["Ga", 0.3328, 0.6599, 0.6306], ["Ga", 0.3359, 0.1637, 0.6315], ["Ga", 0.5011, 0.4966, 0.6311], ["Ga", 0.6659, 0.8287, 0.6283], ["Ga", 0.5014, 0.9976, 0.6307], ["Ga", 0.6709, 0.3314, 0.6309], ["Ga", 0.8358, 0.662, 0.6314], ["Ga", 0.8347, 0.1642, 0.6293], ["N", 0.1679, 0.6642, 0.6177], ["N", 0.3351, 0.9976, 0.617], ["N", 0.1697, 0.1636, 0.6176], ["N", 0.334, 0.494, 0.6171], ["N", 0.499, 0.8303, 0.6164], ["N", 0.5024, 0.3305, 0.6173], ["N", 0.6684, 0.662, 0.6169], ["N", 0.8351, 0.9961, 0.616], ["N", 0.6666, 0.1638, 0.6166], ["N", 0.8361, 0.4968, 0.617], ["N", 0.0011, 0.8276, 0.6163], ["N", 0.0041, 0.3306, 0.6174], ["Ga", 0.1664, 0.6661, 0.5733], ["Ga", 0.3334, 0.9998, 0.5729], ["Ga", 0.1675, 0.1674, 0.5732], ["Ga", 0.333, 0.4987, 0.5731], ["Ga", 0.4993, 0.833, 0.5725], ["Ga", 0.5004, 0.333, 0.573], ["Ga", 0.667, 0.6654, 0.5727], ["Ga", 0.8338, 0.9999, 0.5722], ["Ga", 0.6665, 0.1665, 0.5726], ["Ga", 0.8341, 0.4996, 0.5731], ["Ga", 0.0001, 0.8321, 0.5725], ["Ga", 0.0015, 0.3338, 0.5734], ["N", 0.0, 0.5, 0.5586], ["N", 0.1667, 0.8333, 0.5586], ["N", 0.0, 0.0, 0.5586], ["N", 0.1667, 0.3333, 0.5586], ["N", 0.3333, 0.6667, 0.5586], ["N", 0.3333, 0.1667, 0.5586], ["N", 0.5, 0.5, 0.5586], ["N", 0.6667, 0.8333, 0.5586], ["N", 0.5, 0.0, 0.5586], ["N", 0.6667, 0.3333, 0.5586], ["N", 0.8333, 0.6667, 0.5586], ["N", 0.8333, 0.1667, 0.5586], ["Ga", 0.0, 0.5, 0.5145], ["Ga", 0.1667, 0.8333, 0.5145], ["Ga", 0.0, 0.0, 0.5145], ["Ga", 0.1667, 0.3333, 0.5145], ["Ga", 0.3333, 0.6667, 0.5145], ["Ga", 0.3333, 0.1667, 0.5145], ["Ga", 0.5, 0.5, 0.5145], ["Ga", 0.6667, 0.8333, 0.5145], ["Ga", 0.5, 0.0, 0.5145], ["Ga", 0.6667, 0.3333, 0.5145], ["Ga", 0.8333, 0.6667, 0.5145], ["Ga", 0.8333, 0.1667, 0.5145], ["N", 0.1667, 0.6667, 0.5001], ["N", 0.3333, 1.0, 0.5001], ["N", 0.1667, 0.1667, 0.5001], ["N", 0.3333, 0.5, 0.5001], ["N", 0.5, 0.8333, 0.5001], ["N", 0.5, 0.3333, 0.5001], ["N", 0.6667, 0.6667, 0.5001], ["N", 0.8333, 1.0, 0.5001], ["N", 0.6667, 0.1667, 0.5001], ["N", 0.8333, 0.5, 0.5001], ["N", 0.0, 0.8333, 0.5001], ["N", 1.0, 0.3333, 0.5001], ["Ga", 0.1667, 0.6667, 0.4561], ["Ga", 0.3333, 1.0, 0.4561], ["Ga", 0.1667, 0.1667, 0.4561], ["Ga", 0.3333, 0.5, 0.4561], ["Ga", 0.5, 0.8333, 0.4561], ["Ga", 0.5, 0.3333, 0.4561], ["Ga", 0.6667, 0.6667, 0.4561], ["Ga", 0.8333, 1.0, 0.4561], ["Ga", 0.6667, 0.1667, 0.4561], ["Ga", 0.8333, 0.5, 0.4561], ["Ga", 0.0, 0.8333, 0.4561], ["Ga", 1.0, 0.3333, 0.4561], ["N", 0.0, 0.5, 0.4417], ["N", 0.1667, 0.8333, 0.4417], ["N", 0.0, 0.0, 0.4417], ["N", 0.1667, 0.3333, 0.4417], ["N", 0.3333, 0.6667, 0.4417], ["N", 0.3333, 0.1667, 0.4417], ["N", 0.5, 0.5, 0.4417], ["N", 0.6667, 0.8333, 0.4417], ["N", 0.5, 0.0, 0.4417], ["N", 0.6667, 0.3333, 0.4417], ["N", 0.8333, 0.6667, 0.4417], ["N", 0.8333, 0.1667, 0.4417], ["Ga", 0.0, 0.5, 0.3976], ["Ga", 0.1667, 0.8333, 0.3976], ["Ga", 0.0, 0.0, 0.3976], ["Ga", 0.1667, 0.3333, 0.3976], ["Ga", 0.3333, 0.6667, 0.3976], ["Ga", 0.3333, 0.1667, 0.3976], ["Ga", 0.5, 0.5, 0.3976], ["Ga", 0.6667, 0.8333, 0.3976], ["Ga", 0.5, 0.0, 0.3976], ["Ga", 0.6667, 0.3333, 0.3976], ["Ga", 0.8333, 0.6667, 0.3976], ["Ga", 0.8333, 0.1667, 0.3976], ["N", 0.1667, 0.6667, 0.3832], ["N", 0.3333, 1.0, 0.3832], ["N", 0.1667, 0.1667, 0.3832], ["N", 0.3333, 0.5, 0.3832], ["N", 0.5, 0.8333, 0.3832], ["N", 0.5, 0.3333, 0.3832], ["N", 0.6667, 0.6667, 0.3832], ["N", 0.8333, 1.0, 0.3832], ["N", 0.6667, 0.1667, 0.3832], ["N", 0.8333, 0.5, 0.3832], ["N", 0.0, 0.8333, 0.3832], ["N", 1.0, 0.3333, 0.3832], ["H", 0.3333, 1.0, 0.3603], ["H", 0.1667, 0.1667, 0.3603], ["H", 0.3333, 0.5, 0.3603], ["H", 0.5, 0.8333, 0.3603], ["H", 0.6667, 0.6667, 0.3603], ["H", 0.6667, 0.1667, 0.3603], ["H", 0.8333, 0.5, 0.3603], ["H", 0.0, 0.8333, 0.3603], ["H", 1.0, 0.3333, 0.3603], ["Ga", 0.9957, 0.4981, 0.0002], ["Ga", 0.1634, 0.8329, 0.0006], ["Ga", 0.9923, 0.9973, 0.0008], ["Ga", 0.1619, 0.3384, 0.0002], ["Ga", 0.3274, 0.6657, 0.9992], ["Ga", 0.3302, 0.1677, 0.0023], ["Ga", 0.4936, 0.499, 0.0003], ["Ga", 0.6652, 0.8374, 0.0022], ["Ga", 0.4987, 0.0033, 0.0027], ["Ga", 0.663, 0.3324, 0.9999], ["Ga", 0.8307, 0.6672, 0.0006], ["Ga", 0.8293, 0.1684, 0.9966], ["N", 0.1636, 0.6665, 0.0144], ["N", 0.3291, 0.0004, 0.0154], ["N", 0.1616, 0.1688, 0.0136], ["N", 0.3295, 0.5016, 0.0141], ["N", 0.4942, 0.8319, 0.0143], ["N", 0.4967, 0.3352, 0.0147], ["N", 0.6617, 0.6664, 0.0142], ["N", 0.8302, 0.0021, 0.0151], ["N", 0.6645, 0.1684, 0.0152], ["N", 0.8297, 0.5002, 0.0145], ["N", 0.9975, 0.8334, 0.0145], ["N", 0.9963, 0.3331, 0.0146], ["Ga", 0.1663, 0.6663, 0.0583], ["Ga", 0.3328, 0.9998, 0.0591], ["Ga", 0.1657, 0.1672, 0.0583], ["Ga", 0.3327, 0.5002, 0.0584], ["Ga", 0.4989, 0.8327, 0.0586], ["Ga", 0.5005, 0.3339, 0.0587], ["Ga", 0.6662, 0.6665, 0.0585], ["Ga", 0.8332, 0.0014, 0.0585], ["Ga", 0.6677, 0.1675, 0.0585], ["Ga", 0.8331, 0.4998, 0.0583], ["Ga", 0.9998, 0.8333, 0.0586], ["Ga", 0.9989, 0.3327, 0.0582], ["N", 0.0, 0.5, 0.0729], ["N", 0.1667, 0.8333, 0.0729], ["N", 0.0, 0.0, 0.0729], ["N", 0.1667, 0.3333, 0.0729], ["N", 0.3333, 0.6667, 0.0729], ["N", 0.3333, 0.1667, 0.0729], ["N", 0.5, 0.5, 0.0729], ["N", 0.6667, 0.8333, 0.0729], ["N", 0.5, 0.0, 0.0729], ["N", 0.6667, 0.3333, 0.0729], ["N", 0.8333, 0.6667, 0.0729], ["N", 0.8333, 0.1667, 0.0729], ["Ga", 0.0, 0.5, 0.1169], ["Ga", 0.1667, 0.8333, 0.1169], ["Ga", 0.0, 0.0, 0.1169], ["Ga", 0.1667, 0.3333, 0.1169], ["Ga", 0.3333, 0.6667, 0.1169], ["Ga", 0.3333, 0.1667, 0.1169], ["Ga", 0.5, 0.5, 0.1169], ["Ga", 0.6667, 0.8333, 0.1169], ["Ga", 0.5, 0.0, 0.1169], ["Ga", 0.6667, 0.3333, 0.1169], ["Ga", 0.8333, 0.6667, 0.1169], ["Ga", 0.8333, 0.1667, 0.1169], ["N", 0.1667, 0.6667, 0.1313], ["N", 0.3333, 1.0, 0.1313], ["N", 0.1667, 0.1667, 0.1313], ["N", 0.3333, 0.5, 0.1313], ["N", 0.5, 0.8333, 0.1313], ["N", 0.5, 0.3333, 0.1313], ["N", 0.6667, 0.6667, 0.1313], ["N", 0.8333, 1.0, 0.1313], ["N", 0.6667, 0.1667, 0.1313], ["N", 0.8333, 0.5, 0.1313], ["N", 0.0, 0.8333, 0.1313], ["N", 1.0, 0.3333, 0.1313], ["Ga", 0.1667, 0.6667, 0.1753], ["Ga", 0.3333, 1.0, 0.1753], ["Ga", 0.1667, 0.1667, 0.1753], ["Ga", 0.3333, 0.5, 0.1753], ["Ga", 0.5, 0.8333, 0.1753], ["Ga", 0.5, 0.3333, 0.1753], ["Ga", 0.6667, 0.6667, 0.1753], ["Ga", 0.8333, 1.0, 0.1753], ["Ga", 0.6667, 0.1667, 0.1753], ["Ga", 0.8333, 0.5, 0.1753], ["Ga", 0.0, 0.8333, 0.1753], ["Ga", 1.0, 0.3333, 0.1753], ["N", 0.0, 0.5, 0.1897], ["N", 0.1667, 0.8333, 0.1897], ["N", 0.0, 0.0, 0.1897], ["N", 0.1667, 0.3333, 0.1897], ["N", 0.3333, 0.6667, 0.1897], ["N", 0.3333, 0.1667, 0.1897], ["N", 0.5, 0.5, 0.1897], ["N", 0.6667, 0.8333, 0.1897], ["N", 0.5, 0.0, 0.1897], ["N", 0.6667, 0.3333, 0.1897], ["N", 0.8333, 0.6667, 0.1897], ["N", 0.8333, 0.1667, 0.1897], ["Ga", 0.0, 0.5, 0.2338], ["Ga", 0.1667, 0.8333, 0.2338], ["Ga", 0.0, 0.0, 0.2338], ["Ga", 0.1667, 0.3333, 0.2338], ["Ga", 0.3333, 0.6667, 0.2338], ["Ga", 0.3333, 0.1667, 0.2338], ["Ga", 0.5, 0.5, 0.2338], ["Ga", 0.6667, 0.8333, 0.2338], ["Ga", 0.5, 0.0, 0.2338], ["Ga", 0.6667, 0.3333, 0.2338], ["Ga", 0.8333, 0.6667, 0.2338], ["Ga", 0.8333, 0.1667, 0.2338], ["N", 0.1667, 0.6667, 0.2482], ["N", 0.3333, 1.0, 0.2482], ["N", 0.1667, 0.1667, 0.2482], ["N", 0.3333, 0.5, 0.2482], ["N", 0.5, 0.8333, 0.2482], ["N", 0.5, 0.3333, 0.2482], ["N", 0.6667, 0.6667, 0.2482], ["N", 0.8333, 1.0, 0.2482], ["N", 0.6667, 0.1667, 0.2482], ["N", 0.8333, 0.5, 0.2482], ["N", 0.0, 0.8333, 0.2482], ["N", 1.0, 0.3333, 0.2482], ["H", 0.3333, 1.0, 0.2711], ["H", 0.1667, 0.1667, 0.2711], ["H", 0.3333, 0.5, 0.2711], ["H", 0.5, 0.8333, 0.2711], ["H", 0.6667, 0.6667, 0.2711], ["H", 0.6667, 0.1667, 0.2711], ["H", 0.8333, 0.5, 0.2711], ["H", 0.0, 0.8333, 0.2711], ["H", 1.0, 0.3333, 0.2711], ["N", 0.5038, 0.681, 0.912], ["Mg", 0.828, 0.0113, 0.9351], ["Mg", 0.007, 0.0736, 0.7986], ["O", 0.4263, 0.2878, 0.8498], ["Hf", 0.7561, 0.1658, 0.8259], ["O", 0.6539, 0.3361, 0.9586], ["O", 0.3803, 0.4728, 0.7884], ["Mg", 0.6789, 0.5939, 0.8698], ["O", 0.6691, 0.4868, 0.7252], ["O", 0.979, 0.6518, 0.725], ["O", 0.3221, 0.6638, 0.9562], ["O", 0.919, 0.1326, 0.8297], ["O", 0.5221, 0.6824, 0.7218], ["Hf", 0.2002, 0.4533, 0.7735], ["Hf", 0.9023, 0.5095, 0.8747], ["Mg", 0.052, 0.3087, 0.8458], ["Hf", 0.8349, 0.9866, 0.6927], ["O", 0.3686, 0.346, 0.7255], ["Mg", 0.64, 0.4234, 0.8152], ["Mg", 0.5384, 0.1534, 0.7664], ["N", 0.9979, 0.7367, 0.7896], ["Mg", 0.5775, 0.2907, 0.8754], ["O", 0.0755, 0.649, 0.8466], ["O", 0.9952, 0.5025, 0.959], ["O", 0.8406, 0.2996, 0.7223], ["O", 0.8406, 0.006, 0.7704], ["O", 0.4864, 0.1675, 0.9098], ["Hf", 0.4969, 0.8353, 0.9338], ["O", 0.1838, 0.243, 0.8466], ["O", 0.3515, 0.6538, 0.6719], ["Hf", 0.1373, 0.1684, 0.9379], ["Hf", 0.3238, 0.4994, 0.9203], ["Hf", 0.8866, 0.2031, 0.7558], ["O", 0.8157, 0.6625, 0.959], ["O", 0.6614, 0.8249, 0.6706], ["O", 0.6189, 0.0005, 0.9072], ["O", 0.509, 0.1606, 0.7216], ["N", 0.1127, 0.2309, 0.7677], ["O", 0.5001, 0.9915, 0.6736], ["Hf", 0.002, 0.8287, 0.83], ["Mg", 0.1635, 0.6456, 0.7307], ["Hf", 0.9961, 0.8224, 0.7003], ["N", 0.1966, 0.4916, 0.8259], ["O", 0.9761, 0.1558, 0.7165], ["O", 0.6444, 0.505, 0.9097], ["Hf", 0.6793, 0.8327, 0.7531], ["Mg", 0.848, 0.9774, 0.8595], ["Hf", 0.3272, 0.9954, 0.7014], ["O", 0.7098, 0.158, 0.7823], ["N", 0.8315, 0.8238, 0.7216], ["O", 0.6738, 0.3286, 0.6736], ["O", 0.6696, 0.9734, 0.7207], ["Mg", 0.501, 0.4421, 0.7613], ["N", 0.1684, 0.9924, 0.728], ["O", 0.4818, 0.4973, 0.9574], ["O", 0.9043, 0.3625, 0.8447], ["Mg", 0.6709, 0.184, 0.9341], ["Mg", 0.8471, 0.4821, 0.6972], ["O", 0.1697, 0.3516, 0.9562], ["O", 0.4885, 0.0004, 0.9604], ["Hf", 0.1654, 0.1838, 0.7291], ["O", 0.5008, 0.2903, 0.7873], ["O", 0.1725, 0.0152, 0.9138], ["O", 0.1568, 0.5231, 0.9041], ["O", 0.573, 0.5634, 0.8339], ["Mg", 0.8266, 0.5004, 0.9406], ["O", 0.1802, 0.8382, 0.959], ["Hf", 0.0237, 0.5561, 0.803], ["Mg", 0.6699, 0.6559, 0.6956], ["Mg", 0.6412, 0.7346, 0.8122], ["Hf", 0.9808, 0.8318, 0.9041], ["O", 0.1707, 0.8563, 0.673], ["O", 0.1442, 0.0099, 0.8087], ["O", 0.8047, 0.8358, 0.9083], ["O", 0.1845, 0.4742, 0.7275], ["O", 0.9982, 0.4864, 0.6738], ["O", 0.8394, 0.6577, 0.6735], ["Mg", 0.0121, 0.3361, 0.6937], ["Mg", 0.3325, 0.4893, 0.6972], ["O", 0.5515, 0.8087, 0.7864], ["Mg", 0.3764, 0.1203, 0.8167], ["O", 0.3183, 0.0147, 0.8582], ["O", 0.3489, 0.5144, 0.8731], ["O", 0.9863, 0.9697, 0.6709], ["O", 0.1756, 0.3289, 0.6753], ["Hf", 0.3587, 0.4271, 0.8338], ["O", 0.8374, 0.8503, 0.8252], ["O", 0.9923, 0.6573, 0.9118], ["O", 0.3249, 0.1652, 0.96], ["O", 0.6689, 0.983, 0.8497], ["O", 0.5087, 0.4901, 0.6737], ["O", 0.987, 0.9989, 0.9589], ["O", 0.3774, 0.9872, 0.7858], ["O", 0.8244, 0.3654, 0.9076], ["Hf", 0.6544, 0.6632, 0.9355], ["O", 0.5868, 0.161, 0.8458], ["O", 0.9834, 0.3704, 0.7829], ["O", 0.8864, 0.7018, 0.8677], ["O", 0.3595, 0.1651, 0.6737], ["O", 0.3354, 0.829, 0.7198], ["O", 0.6595, 0.8378, 0.9596], ["Hf", 0.4852, 0.8138, 0.6965], ["O", 0.8057, 0.4763, 0.7879], ["Mg", 0.1803, 0.9161, 0.7727], ["Hf", 0.8377, 0.6286, 0.7602], ["Hf", 0.3319, 0.0028, 0.9361], ["Mg", 0.4931, 0.3332, 0.9365], ["O", 0.8227, 0.1463, 0.6707], ["Hf", 0.2473, 0.6214, 0.8605], ["Mg", 0.9743, 0.3393, 0.9336], ["O", 0.3101, 0.3025, 0.9099], ["O", 0.3899, 0.8027, 0.8435], ["Mg", 0.3811, 0.8126, 0.7952], ["O", 0.0375, 0.9671, 0.8675], ["O", 0.3419, 0.8534, 0.9079], ["O", 0.6785, 0.6562, 0.7735], ["Hf", 0.4915, 0.9763, 0.8695], ["Hf", 0.517, 0.3332, 0.6981], ["N", 0.8258, 0.1707, 0.9557], ["Mg", 0.1477, 0.6618, 0.9366], ["Hf", 0.2456, 0.1385, 0.873], ["O", 0.0011, 0.1558, 0.9081], ["N", 0.1954, 0.6457, 0.7768], ["Mg", 0.6772, 0.1626, 0.6964], ["O", 0.7223, 0.4495, 0.8549]]}, "structure_after_r2scan": {"lattice_angstrom": [[9.567, 5.524, 0.0], [-9.567, 5.524, 0.0], [0.0, 0.0, 44.436]], "sites_fractional": [["Ga", 0.003, 0.4978, 0.6332], ["Ga", 0.1692, 0.8328, 0.6313], ["Ga", 0.0029, 0.9958, 0.6293], ["Ga", 0.1699, 0.3298, 0.6338], ["Ga", 0.3339, 0.6612, 0.6306], ["Ga", 0.3369, 0.165, 0.6317], ["Ga", 0.5019, 0.4978, 0.6312], ["Ga", 0.667, 0.8302, 0.6286], ["Ga", 0.5022, 0.9986, 0.6308], ["Ga", 0.6713, 0.3327, 0.6312], ["Ga", 0.8366, 0.6632, 0.6315], ["Ga", 0.8353, 0.1652, 0.6294], ["N", 0.1688, 0.6658, 0.6177], ["N", 0.336, 0.999, 0.6169], ["N", 0.1702, 0.1643, 0.6177], ["N", 0.335, 0.4953, 0.6169], ["N", 0.5, 0.8314, 0.6164], ["N", 0.5031, 0.3317, 0.6172], ["N", 0.6692, 0.6634, 0.6169], ["N", 0.8358, 0.9974, 0.616], ["N", 0.6674, 0.1652, 0.6166], ["N", 0.8366, 0.4978, 0.617], ["N", 0.0019, 0.829, 0.6163], ["N", 0.0046, 0.3318, 0.6173], ["Ga", 0.1665, 0.6663, 0.5735], ["Ga", 0.3335, 1.0, 0.5731], ["Ga", 0.1676, 0.1674, 0.5734], ["Ga", 0.3332, 0.4988, 0.5732], ["Ga", 0.4995, 0.8332, 0.5727], ["Ga", 0.5005, 0.3332, 0.5732], ["Ga", 0.6671, 0.6656, 0.5729], ["Ga", 0.8338, 0.0, 0.5724], ["Ga", 0.6665, 0.1667, 0.5728], ["Ga", 0.8341, 0.4997, 0.5733], ["Ga", 0.0001, 0.8322, 0.5727], ["Ga", 0.0015, 0.334, 0.5736], ["N", 0.0, 0.5, 0.5586], ["N", 0.1667, 0.8333, 0.5586], ["N", 0.0, 0.0, 0.5586], ["N", 0.1667, 0.3333, 0.5586], ["N", 0.3333, 0.6667, 0.5586], ["N", 0.3333, 0.1667, 0.5586], ["N", 0.5, 0.5, 0.5586], ["N", 0.6667, 0.8333, 0.5586], ["N", 0.5, 0.0, 0.5586], ["N", 0.6667, 0.3333, 0.5586], ["N", 0.8333, 0.6667, 0.5586], ["N", 0.8333, 0.1667, 0.5586], ["Ga", 0.0, 0.5, 0.5145], ["Ga", 0.1667, 0.8333, 0.5145], ["Ga", 0.0, 0.0, 0.5145], ["Ga", 0.1667, 0.3333, 0.5145], ["Ga", 0.3333, 0.6667, 0.5145], ["Ga", 0.3333, 0.1667, 0.5145], ["Ga", 0.5, 0.5, 0.5145], ["Ga", 0.6667, 0.8333, 0.5145], ["Ga", 0.5, 0.0, 0.5145], ["Ga", 0.6667, 0.3333, 0.5145], ["Ga", 0.8333, 0.6667, 0.5145], ["Ga", 0.8333, 0.1667, 0.5145], ["N", 0.1667, 0.6667, 0.5001], ["N", 0.3333, 1.0, 0.5001], ["N", 0.1667, 0.1667, 0.5001], ["N", 0.3333, 0.5, 0.5001], ["N", 0.5, 0.8333, 0.5001], ["N", 0.5, 0.3333, 0.5001], ["N", 0.6667, 0.6667, 0.5001], ["N", 0.8333, 1.0, 0.5001], ["N", 0.6667, 0.1667, 0.5001], ["N", 0.8333, 0.5, 0.5001], ["N", 0.0, 0.8333, 0.5001], ["N", 1.0, 0.3333, 0.5001], ["Ga", 0.1667, 0.6667, 0.4561], ["Ga", 0.3333, 1.0, 0.4561], ["Ga", 0.1667, 0.1667, 0.4561], ["Ga", 0.3333, 0.5, 0.4561], ["Ga", 0.5, 0.8333, 0.4561], ["Ga", 0.5, 0.3333, 0.4561], ["Ga", 0.6667, 0.6667, 0.4561], ["Ga", 0.8333, 1.0, 0.4561], ["Ga", 0.6667, 0.1667, 0.4561], ["Ga", 0.8333, 0.5, 0.4561], ["Ga", 0.0, 0.8333, 0.4561], ["Ga", 1.0, 0.3333, 0.4561], ["N", 0.0, 0.5, 0.4417], ["N", 0.1667, 0.8333, 0.4417], ["N", 0.0, 0.0, 0.4417], ["N", 0.1667, 0.3333, 0.4417], ["N", 0.3333, 0.6667, 0.4417], ["N", 0.3333, 0.1667, 0.4417], ["N", 0.5, 0.5, 0.4417], ["N", 0.6667, 0.8333, 0.4417], ["N", 0.5, 0.0, 0.4417], ["N", 0.6667, 0.3333, 0.4417], ["N", 0.8333, 0.6667, 0.4417], ["N", 0.8333, 0.1667, 0.4417], ["Ga", 0.0, 0.5, 0.3976], ["Ga", 0.1667, 0.8333, 0.3976], ["Ga", 0.0, 0.0, 0.3976], ["Ga", 0.1667, 0.3333, 0.3976], ["Ga", 0.3333, 0.6667, 0.3976], ["Ga", 0.3333, 0.1667, 0.3976], ["Ga", 0.5, 0.5, 0.3976], ["Ga", 0.6667, 0.8333, 0.3976], ["Ga", 0.5, 0.0, 0.3976], ["Ga", 0.6667, 0.3333, 0.3976], ["Ga", 0.8333, 0.6667, 0.3976], ["Ga", 0.8333, 0.1667, 0.3976], ["N", 0.1667, 0.6667, 0.3832], ["N", 0.3333, 1.0, 0.3832], ["N", 0.1667, 0.1667, 0.3832], ["N", 0.3333, 0.5, 0.3832], ["N", 0.5, 0.8333, 0.3832], ["N", 0.5, 0.3333, 0.3832], ["N", 0.6667, 0.6667, 0.3832], ["N", 0.8333, 1.0, 0.3832], ["N", 0.6667, 0.1667, 0.3832], ["N", 0.8333, 0.5, 0.3832], ["N", 0.0, 0.8333, 0.3832], ["N", 1.0, 0.3333, 0.3832], ["H", 0.3333, 1.0, 0.3603], ["H", 0.1667, 0.1667, 0.3603], ["H", 0.3333, 0.5, 0.3603], ["H", 0.5, 0.8333, 0.3603], ["H", 0.6667, 0.6667, 0.3603], ["H", 0.6667, 0.1667, 0.3603], ["H", 0.8333, 0.5, 0.3603], ["H", 0.0, 0.8333, 0.3603], ["H", 1.0, 0.3333, 0.3603], ["Ga", 0.9971, 0.5003, 0.0001], ["Ga", 0.1652, 0.8348, 0.0003], ["Ga", 0.994, 0.9989, 0.0005], ["Ga", 0.1633, 0.3401, 0.9998], ["Ga", 0.3289, 0.6676, 0.9989], ["Ga", 0.3314, 0.1692, 0.0021], ["Ga", 0.4951, 0.5008, 0.0002], ["Ga", 0.6666, 0.8391, 0.0021], ["Ga", 0.5001, 0.005, 0.0024], ["Ga", 0.6645, 0.3342, 0.9999], ["Ga", 0.832, 0.6689, 0.0007], ["Ga", 0.8315, 0.1706, 0.9962], ["N", 0.1653, 0.6685, 0.0143], ["N", 0.3307, 0.002, 0.0153], ["N", 0.163, 0.1705, 0.0136], ["N", 0.3309, 0.5033, 0.014], ["N", 0.4957, 0.8337, 0.0143], ["N", 0.4979, 0.3367, 0.0147], ["N", 0.6629, 0.668, 0.0143], ["N", 0.832, 0.0036, 0.015], ["N", 0.6659, 0.17, 0.015], ["N", 0.831, 0.5018, 0.0146], ["N", 0.9992, 0.8351, 0.0144], ["N", 0.9984, 0.3355, 0.0145], ["Ga", 0.1664, 0.6665, 0.0581], ["Ga", 0.3329, 0.9999, 0.0589], ["Ga", 0.1657, 0.1675, 0.0581], ["Ga", 0.3327, 0.5004, 0.0582], ["Ga", 0.4989, 0.8329, 0.0585], ["Ga", 0.5006, 0.3341, 0.0585], ["Ga", 0.6662, 0.6666, 0.0584], ["Ga", 0.8335, 0.0016, 0.0583], ["Ga", 0.6679, 0.1677, 0.0583], ["Ga", 0.8332, 0.4999, 0.0583], ["Ga", 1.0, 0.8335, 0.0584], ["Ga", 0.9992, 0.333, 0.058], ["N", 0.0, 0.5, 0.0729], ["N", 0.1667, 0.8333, 0.0729], ["N", 0.0, 0.0, 0.0729], ["N", 0.1667, 0.3333, 0.0729], ["N", 0.3333, 0.6667, 0.0729], ["N", 0.3333, 0.1667, 0.0729], ["N", 0.5, 0.5, 0.0729], ["N", 0.6667, 0.8333, 0.0729], ["N", 0.5, 0.0, 0.0729], ["N", 0.6667, 0.3333, 0.0729], ["N", 0.8333, 0.6667, 0.0729], ["N", 0.8333, 0.1667, 0.0729], ["Ga", 0.0, 0.5, 0.1169], ["Ga", 0.1667, 0.8333, 0.1169], ["Ga", 0.0, 0.0, 0.1169], ["Ga", 0.1667, 0.3333, 0.1169], ["Ga", 0.3333, 0.6667, 0.1169], ["Ga", 0.3333, 0.1667, 0.1169], ["Ga", 0.5, 0.5, 0.1169], ["Ga", 0.6667, 0.8333, 0.1169], ["Ga", 0.5, 0.0, 0.1169], ["Ga", 0.6667, 0.3333, 0.1169], ["Ga", 0.8333, 0.6667, 0.1169], ["Ga", 0.8333, 0.1667, 0.1169], ["N", 0.1667, 0.6667, 0.1313], ["N", 0.3333, 1.0, 0.1313], ["N", 0.1667, 0.1667, 0.1313], ["N", 0.3333, 0.5, 0.1313], ["N", 0.5, 0.8333, 0.1313], ["N", 0.5, 0.3333, 0.1313], ["N", 0.6667, 0.6667, 0.1313], ["N", 0.8333, 1.0, 0.1313], ["N", 0.6667, 0.1667, 0.1313], ["N", 0.8333, 0.5, 0.1313], ["N", 0.0, 0.8333, 0.1313], ["N", 1.0, 0.3333, 0.1313], ["Ga", 0.1667, 0.6667, 0.1753], ["Ga", 0.3333, 1.0, 0.1753], ["Ga", 0.1667, 0.1667, 0.1753], ["Ga", 0.3333, 0.5, 0.1753], ["Ga", 0.5, 0.8333, 0.1753], ["Ga", 0.5, 0.3333, 0.1753], ["Ga", 0.6667, 0.6667, 0.1753], ["Ga", 0.8333, 1.0, 0.1753], ["Ga", 0.6667, 0.1667, 0.1753], ["Ga", 0.8333, 0.5, 0.1753], ["Ga", 0.0, 0.8333, 0.1753], ["Ga", 1.0, 0.3333, 0.1753], ["N", 0.0, 0.5, 0.1897], ["N", 0.1667, 0.8333, 0.1897], ["N", 0.0, 0.0, 0.1897], ["N", 0.1667, 0.3333, 0.1897], ["N", 0.3333, 0.6667, 0.1897], ["N", 0.3333, 0.1667, 0.1897], ["N", 0.5, 0.5, 0.1897], ["N", 0.6667, 0.8333, 0.1897], ["N", 0.5, 0.0, 0.1897], ["N", 0.6667, 0.3333, 0.1897], ["N", 0.8333, 0.6667, 0.1897], ["N", 0.8333, 0.1667, 0.1897], ["Ga", 0.0, 0.5, 0.2338], ["Ga", 0.1667, 0.8333, 0.2338], ["Ga", 0.0, 0.0, 0.2338], ["Ga", 0.1667, 0.3333, 0.2338], ["Ga", 0.3333, 0.6667, 0.2338], ["Ga", 0.3333, 0.1667, 0.2338], ["Ga", 0.5, 0.5, 0.2338], ["Ga", 0.6667, 0.8333, 0.2338], ["Ga", 0.5, 0.0, 0.2338], ["Ga", 0.6667, 0.3333, 0.2338], ["Ga", 0.8333, 0.6667, 0.2338], ["Ga", 0.8333, 0.1667, 0.2338], ["N", 0.1667, 0.6667, 0.2482], ["N", 0.3333, 1.0, 0.2482], ["N", 0.1667, 0.1667, 0.2482], ["N", 0.3333, 0.5, 0.2482], ["N", 0.5, 0.8333, 0.2482], ["N", 0.5, 0.3333, 0.2482], ["N", 0.6667, 0.6667, 0.2482], ["N", 0.8333, 1.0, 0.2482], ["N", 0.6667, 0.1667, 0.2482], ["N", 0.8333, 0.5, 0.2482], ["N", 0.0, 0.8333, 0.2482], ["N", 1.0, 0.3333, 0.2482], ["H", 0.3333, 1.0, 0.2711], ["H", 0.1667, 0.1667, 0.2711], ["H", 0.3333, 0.5, 0.2711], ["H", 0.5, 0.8333, 0.2711], ["H", 0.6667, 0.6667, 0.2711], ["H", 0.6667, 0.1667, 0.2711], ["H", 0.8333, 0.5, 0.2711], ["H", 0.0, 0.8333, 0.2711], ["H", 1.0, 0.3333, 0.2711], ["N", 0.5074, 0.6843, 0.9121], ["Mg", 0.8304, 0.0147, 0.9346], ["Mg", 0.0078, 0.0747, 0.7985], ["O", 0.4323, 0.2956, 0.8498], ["Hf", 0.7607, 0.1735, 0.826], ["O", 0.6566, 0.3391, 0.9587], ["O", 0.3834, 0.4735, 0.7884], ["Mg", 0.6833, 0.6012, 0.8702], ["O", 0.6708, 0.491, 0.7249], ["O", 0.9808, 0.6552, 0.7249], ["O", 0.3247, 0.6677, 0.9561], ["O", 0.9239, 0.1412, 0.8291], ["O", 0.523, 0.6841, 0.7216], ["Hf", 0.206, 0.4598, 0.7737], ["Hf", 0.906, 0.5163, 0.8745], ["Mg", 0.0574, 0.3162, 0.8456], ["Hf", 0.836, 0.9897, 0.6934], ["O", 0.3712, 0.3492, 0.7255], ["Mg", 0.6458, 0.4321, 0.8151], ["Mg", 0.5444, 0.1594, 0.7663], ["N", 0.0061, 0.7456, 0.7894], ["Mg", 0.5834, 0.2988, 0.8757], ["O", 0.0797, 0.6566, 0.8466], ["O", 0.997, 0.5072, 0.9591], ["O", 0.8427, 0.3029, 0.7221], ["O", 0.8419, 0.0097, 0.7697], ["O", 0.4912, 0.1726, 0.91], ["Hf", 0.5007, 0.8388, 0.9337], ["O", 0.1889, 0.2509, 0.8468], ["O", 0.3544, 0.6563, 0.6715], ["Hf", 0.14, 0.171, 0.9375], ["Hf", 0.3259, 0.5033, 0.9202], ["Hf", 0.8913, 0.2092, 0.7561], ["O", 0.817, 0.6647, 0.9594], ["O", 0.6633, 0.8277, 0.6705], ["O", 0.6241, 0.0041, 0.9073], ["O", 0.511, 0.1634, 0.7216], ["N", 0.1143, 0.2349, 0.7676], ["O", 0.5021, 0.9933, 0.6732], ["Hf", 0.0107, 0.8367, 0.83], ["Mg", 0.1652, 0.649, 0.7307], ["Hf", 0.9973, 0.8248, 0.7005], ["N", 0.201, 0.4994, 0.8254], ["O", 0.9787, 0.1602, 0.7163], ["O", 0.6493, 0.5088, 0.9098], ["Hf", 0.6797, 0.835, 0.7533], ["Mg", 0.8579, 0.9885, 0.8593], ["Hf", 0.329, 0.9987, 0.7015], ["O", 0.7154, 0.1648, 0.7825], ["N", 0.8334, 0.827, 0.7215], ["O", 0.6755, 0.3313, 0.6735], ["O", 0.6688, 0.9749, 0.7205], ["Mg", 0.5065, 0.4477, 0.7613], ["N", 0.1711, 0.9963, 0.7279], ["O", 0.4848, 0.4997, 0.9575], ["O", 0.9095, 0.3699, 0.8449], ["Mg", 0.6744, 0.1875, 0.934], ["Mg", 0.8483, 0.4846, 0.6976], ["O", 0.1716, 0.3536, 0.9562], ["O", 0.4916, 0.0041, 0.9603], ["Hf", 0.1671, 0.1882, 0.7293], ["O", 0.5081, 0.2968, 0.7873], ["O", 0.177, 0.0197, 0.9136], ["O", 0.1587, 0.5276, 0.9045], ["O", 0.5772, 0.5739, 0.8344], ["Mg", 0.8282, 0.5043, 0.9402], ["O", 0.1849, 0.8425, 0.9588], ["Hf", 0.0304, 0.5637, 0.8028], ["Mg", 0.6719, 0.6578, 0.6958], ["Mg", 0.6496, 0.7478, 0.8133], ["Hf", 0.9845, 0.8378, 0.9039], ["O", 0.1724, 0.8613, 0.6727], ["O", 0.1527, 0.0189, 0.8091], ["O", 0.8071, 0.8382, 0.9087], ["O", 0.1861, 0.4771, 0.7271], ["O", 0.9984, 0.4884, 0.6736], ["O", 0.8409, 0.6595, 0.6732], ["Mg", 0.0157, 0.3411, 0.6941], ["Mg", 0.3353, 0.4926, 0.6972], ["O", 0.5536, 0.8128, 0.7866], ["Mg", 0.3824, 0.1274, 0.8167], ["O", 0.3242, 0.0212, 0.8582], ["O", 0.3494, 0.5192, 0.8733], ["O", 0.9846, 0.9712, 0.6708], ["O", 0.1779, 0.3329, 0.6749], ["Hf", 0.3644, 0.4347, 0.834], ["O", 0.8488, 0.8631, 0.8244], ["O", 0.9958, 0.6637, 0.9118], ["O", 0.3274, 0.1677, 0.96], ["O", 0.6739, 0.9885, 0.8491], ["O", 0.5107, 0.492, 0.6735], ["O", 0.9907, 0.0014, 0.9588], ["O", 0.3835, 0.9943, 0.7857], ["O", 0.827, 0.3709, 0.9074], ["Hf", 0.6574, 0.6665, 0.9356], ["O", 0.5924, 0.1676, 0.8463], ["O", 0.9896, 0.3787, 0.7824], ["O", 0.8907, 0.7092, 0.8675], ["O", 0.3627, 0.1685, 0.6735], ["O", 0.336, 0.8314, 0.7192], ["O", 0.6619, 0.8408, 0.9598], ["Hf", 0.4863, 0.816, 0.6967], ["O", 0.8117, 0.484, 0.7879], ["Mg", 0.1869, 0.9249, 0.7729], ["Hf", 0.8439, 0.637, 0.7607], ["Hf", 0.3358, 0.0068, 0.9355], ["Mg", 0.4956, 0.3361, 0.9366], ["O", 0.8239, 0.1483, 0.6705], ["Hf", 0.2502, 0.6273, 0.8604], ["Mg", 0.9777, 0.346, 0.9335], ["O", 0.3138, 0.3058, 0.91], ["O", 0.3927, 0.8078, 0.8433], ["Mg", 0.3844, 0.8184, 0.795], ["O", 0.0425, 0.9737, 0.8674], ["O", 0.3468, 0.8583, 0.9077], ["O", 0.683, 0.6624, 0.774], ["Hf", 0.4966, 0.9811, 0.8692], ["Hf", 0.5192, 0.336, 0.6986], ["N", 0.8306, 0.1753, 0.9554], ["Mg", 0.1501, 0.6658, 0.9365], ["Hf", 0.2505, 0.1454, 0.8726], ["O", 0.0041, 0.1549, 0.9073], ["N", 0.2, 0.6521, 0.7761], ["Mg", 0.6791, 0.1647, 0.6965], ["O", 0.7267, 0.457, 0.8547]]}, "definitions": "The barrier for holes is the channel's valence edge less the insulator's, and that for electrons is the insulator's conduction edge less the channel's. By our own rule, the glass's valence edge passes over one filled level for every 20 anions, which in oxides usually puts it 0.2 to 0.7 eV under the highest, and with nitrogen can put it further. Its conduction edge passes over up to as many empty levels that are spread over fewer than ten atoms.", "run_times": ["r²SCAN and HSE06 on the channel's crystal (4 atoms): 11 s on 16 vCPUs (Intel Xeon).", "melt, quench and vibrations of the glass with PET-MAD, 6 runs (112 atoms): 1,973 to 2,738 s each on 4 vCPUs (AMD EPYC).", "r²SCAN relaxation of the glass in the DFT code, 6 runs (112 atoms): 167 to 360 s each on 16 vCPUs (AMD EPYC, Intel Xeon).", "levels of the glass in the DFT code, once with HSE06 and twice with dielectric-dependent PBE0, 6 runs (112 atoms): 385 to 897 s each on 16 vCPUs (AMD EPYC, Intel Xeon).", "melt and quench of the insulator on the channel with PET-MAD, 10 runs (293 atoms): 694 to 1,931 s each on 16 vCPUs (AMD EPYC, Intel Xeon).", "r²SCAN relaxation of the stack in the DFT code, 10 runs (383 atoms): 465 to 1,426 s each on 16 vCPUs (Intel Xeon)."]}